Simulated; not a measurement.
{"formula": "La5Te6", "space_group": "C2/m", "property": "relaxed structure and formation energy", "method": {"name": "r²SCAN+rVV10", "program": "dft"}, "notes": ["A learned potential took the relaxation's first steps, and DFT finished it. No distortion of lower symmetry was looked for, except any that an order of spins or orbitals brings, so the crystal may be unstable against one.", "The values with spin–orbit coupling rest on a further run, with no atom moved. All the others leave it out.", "The hull is built from a list of measured and predicted phases of these elements, in the same method. Most of those were relaxed by a learned potential and then loosely by DFT, which in a few left the potential's cell as it was.", "The states at the Fermi level are averaged over about 0.1 eV.", "A label such as La1 counts that element's sites, in the structure's order.", "The formation energy is relative to double hcp La and trigonal Te.", "Our list of phases has no other structure of this formula, so none was compared."], "values": {"formation_energy_eV_per_atom": -1.848, "energy_above_hull_meV_per_atom": 13, "cohesive_energy_eV_per_atom": 5.14, "band_gap_eV": 0.0, "states_at_fermi_level_per_eV_per_atom": 0.53, "unenhanced_sommerfeld_coefficient_mJ_per_K2_per_mol_of_atoms": 1.26, "density_g_per_cm3": 6.09, "volume_Å3_per_atom": 36.22, "magnetic_order": "none", "formation_energy_with_spin_orbit_eV_per_atom": -1.842, "band_gap_with_spin_orbit_eV": 0.0, "states_at_fermi_level_with_spin_orbit_per_eV_per_atom": 0.53, "dimensions_of_bonding": 3, "is_polar": false, "nearest_neighbours_Å": {"La–Te": 3.21}, "neighbours": {"La1": "6 Te (4 at 3.21 and 2 at 3.29 Å) [LaTe₆ octahedron]", "La2": "6 Te (4 at 3.21 and 2 at 3.28 Å) [LaTe₆ octahedron]", "La3": "6 Te (2 at 3.21 and 4 at 3.22 Å) [LaTe₆ octahedron]", "Te1": "5 La (4 at 3.21 and 1 at 3.29 Å)", "Te2": "5 La (2 at 3.21, 2 at 3.22 and 1 at 3.28 Å)"}, "lowest_mixture_of_other_formulas": [{"formula": "LaTe", "space_group": "Fm-3m", "share_of_atoms": 0.545, "formation_energy_eV_per_atom": -1.842, "structure_is_from": "the Materials Project"}, {"formula": "La2Te3", "space_group": "Pnma", "share_of_atoms": 0.455, "formation_energy_eV_per_atom": -1.885, "structure_is_by_analogy": true}], "energy_above_that_mixture_meV_per_atom": 13}, "structure": {"cell": {"a": 7.877, "b": 13.641, "c": 7.872, "beta": 109.6}, "sites": [["La", "2a", 0, 0, 0], ["La", "4g", 0, 0.3332, 0], ["La", "4h", 0, 0.1656, 0.5], ["Te", "4i", 0.2563, 0, 0.7444], ["Te", "8j", 0.2443, 0.337, 0.7448]], "relaxed_in": "r²SCAN+rVV10", "before_relaxation": {"source": "a calculated one from the Alexandria database", "space_group": "C2/m", "cell": {"a": 7.919, "b": 13.682, "c": 7.893, "beta": 109.56}, "sites": [["La", "2a", 0, 0, 0], ["La", "4g", 0, 0.3334, 0], ["La", "4h", 0, 0.1656, 0.5], ["Te", "4i", 0.2554, 0, 0.7448], ["Te", "8j", 0.2452, 0.3365, 0.7456]]}}, "notes_on_the_results": {"notes": ["Through their 6 Te, La1 and La2 each share edges with 10 La, and corners with 4 La (La–Te–La 177 to 178°). Through its 6 Te, La3 shares edges with 9 La, and corners with 6 La (La–Te–La 177 to 178°).", "The relaxed crystal is itself among the listed phases, one from OQMD.", "No lower state came from starting with parallel or opposed spins."], "on_the_method": {"known_error": "On compounds with a large volume per atom in our tests, it missed measured formation enthalpies by 0.06 eV per atom and volumes by 1.7% on average. Its competing phases and elements may have used any of our builds. Put on one zero, their energies agreed within 0.13 meV per atom in nine of ten, but about one magnetic run in fifty ended in another state."}}, "run_times": {"relaxation_and_ground_state": ["The learned potential PET-MAD, first guess at the structure, which DFT may not use (11 atoms): 11 s on 4 vCPUs (Intel Xeon).", "r²SCAN+rVV10 single point (11 atoms, 3×3×3 k-mesh, spin-polarised): 25 s on 4 vCPUs (AMD EPYC).", "r²SCAN+rVV10 single point, 9 runs (11 atoms, 100 k-points, light settings): from 8 s to 25 s (spin-polarised) on 16 vCPUs (AMD EPYC), summing to 2.3 min.", "r²SCAN+rVV10 relaxation, 2 runs (11 atoms): 21 s (96 k-points, 6 steps) and 26 s (294 k-points, 4 steps) on 16 vCPUs (AMD EPYC).", "r²SCAN+rVV10 single point with band energies (11 atoms, 5×5×5 k-mesh, bands at 185 k-points): 25 s on 16 vCPUs (AMD EPYC).", "r²SCAN+rVV10 single point with density of states (11 atoms, 60 k-points, 480-point k-mesh for the density of states): 21 s on 16 vCPUs (Intel Xeon).", "r²SCAN+rVV10+SOC single point with density of states (11 atoms, 60 k-points, 480-point k-mesh for the density of states): 90 s on 16 vCPUs (AMD EPYC).", "Together these used 89 vCPU-minutes."]}}